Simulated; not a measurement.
{"formula": "HfIrBi", "space_group": "F-43m", "property": "plasma frequency and Fermi velocity", "method": {"name": "r²SCAN", "program": "The DFT code and BoltzTraP2 26.3.1", "known_error": "In our tests on 28 metals, its plasma frequencies missed the measured ones by 13% in the median and were mostly too high, most of all in the magnets Fe and FeSn, at 1.7 and 2.6 times the measured."}, "caution": "Some of these results are doubtful; see the notes after them.", "values": {"plasma_frequency_eV": null, "rms_fermi_velocity_1e5_m_per_s": null, "resistivity_times_mean_free_path_1e-16_ohm_m2": null}, "structure": {"cell": {"a": 6.417}, "sites": [["Hf", "4a", 0, 0, 0], ["Ir", "4c", 0.25, 0.25, 0.25], ["Bi", "4b", 0.5, 0.5, 0.5]], "relaxed_in": "r²SCAN", "starting_structure": "a calculated one from the Alexandria database"}, "ground_state": {"method": "r²SCAN", "program": "dft", "energy_above_hull_meV_per_atom": 0, "magnetic_order": "none"}, "notes_on_the_results": {"notes": ["BoltzTraP2 interpolated the bands from 256 irreducible k-points. The sums over the Fermi surface are at 300 K, without spin–orbit coupling. The plasma frequency is Drude's, unscreened. All electrons are taken to have one mean free path λ, which isn't calculated. Correlations that make electrons heavier are left out. The figures below failed a check, so they are only a guide, and aren't given as values.", "The plasma frequency is 0.21 eV in all directions. The root-mean-square velocity is 3.23 × 10⁵ m/s. On their own k-mesh, these sums have 0.004 states per eV and atom at the Fermi level.", "The resistivity times λ is 4300 × 10⁻¹⁶ Ω m² in all directions. A product of over 999 isn't given as a value, since it is only rough, and the k-mesh's noise can make it far too low.", "With under 0.02 states per eV and atom at the Fermi level the sums are unsure, since the k-meshes may miss or misjudge such small pockets of carriers. The valence and conduction bands overlap by next to nothing, if at all, so the number of carriers depends strongly on the temperature.", "The remaining notes are on the crystal's structure and ground state.", "The ground state's bands, in r²SCAN, touch or overlap only slightly, and that functional can close a real gap."]}, "run_times": {"this_property": ["r²SCAN single point with band energies, 5 runs (3 atoms, 9×9×9 k-mesh): from 7 s (bands at 47 k-points) to 14 s (bands at 256 k-points) on 4 vCPUs (AMD EPYC), summing to 56 s.", "BoltzTraP2, band interpolation and Boltzmann transport, 3 runs (3 atoms, 4 bands): from 4 s (47 irreducible k-points) to 5 s (256 irreducible k-points) on 4 vCPUs (AMD EPYC), summing to 13 s.", "Together these used 4.6 vCPU-minutes."]}}